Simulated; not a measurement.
{"formula": "Ba2HfO4", "space_group": "I4/mmm", "property": "point defect", "of": {"defect": "La on Ba's site"}, "method": {"name": "r²SCAN supercell at one k-point, searched from several starting structures in PBEsol, relaxed in VASP, given its energies by single points in our DFT code, corrected for its size, and set against HSE06's band edges", "program": "VASP 6.6.1 for the supercells' structures, with our DFT code for their energies, our DFT code for the band edges and the permittivity, and pydefect 0.10.1 for the correction", "known_error": "Twenty donors' levels were 0.15 eV from measured ones on average, but the seven deeper than 0.1 eV were 0.4 off and the worst 1.4; formation energies were 0.5 eV off for Schottky and Frenkel pairs, nearly all in halides, and a like calculation of neutral oxygen vacancies was 0.8 eV off. All those tests but the oxygen vacancies' had VASP's energies for the supercells, and not our DFT code's. The cells weren't relaxed again in our DFT code, which would usually change the energies only slightly."}, "notes": ["Charges from +1 to −1 were calculated, in a supercell of 63 atoms whose images lie 11.1 Å apart. There, at one mean-value k-point, away from Γ, VASP relaxed eight defect structures with PBEsol, and then, with r²SCAN, the best at each charge that the defect held. A relaxation stops, often at its first step in the second functional, once it is predicted to gain under 4 meV more in the first or 8 meV in the second, and that gain is counted. One that runs out of steps may have up to 50 meV left. The size correction (after Kumagai and Oba) uses a static permittivity of 19 to 34 by axis.", "The remaining notes are on the crystal's structure and ground state.", "The gap in r²SCAN is typically 20 to 30% too narrow, by our tests."], "caution": "Some of these results are doubtful; see the notes after them.", "structure": {"cell": {"a": 4.166, "c": 13.482}, "sites": [["Ba", "4e", 0, 0, 0.3524], ["Hf", "2a", 0, 0, 0], ["O", "4c", 0, 0.5, 0], ["O", "4e", 0, 0, 0.1561]], "relaxed_in": "r²SCAN", "starting_structure": "a calculated one from the Materials Project"}, "values": {"host_band_gap_eV": 4.85, "stable_charges": [1, 0], "further_charges_may_be_stable": true, "transition_levels": [{"charges": "+1/0", "above_valence_band_eV": null, "below_conduction_band_eV": null}], "formation_energy_with_fermi_level_at_valence_band_top_eV": {"+1": -3.31, "0": null}, "formation_energy_with_fermi_level_in_mid_gap_eV": -0.89, "growth_for_these_energies": {"favours_the_defect": "most", "chemical_potentials_from_elements_at_0_K_eV": {"La": -0.72, "Ba": 0.0}, "in_equilibrium_with": ["elemental Ba", "solid Ba₃Hf₂O₇ from the Materials Project", "solid La₂O₃ from the Materials Project"]}, "unpaired_electrons": {"+1": 0, "0": 1}}, "ground_state": {"method": "r²SCAN", "program": "our DFT code", "energy_above_hull_meV_per_atom": 0, "magnetic_order": "none"}, "notes_on_the_results": {"notes": ["Aligned by the mean electrostatic potential, HSE06's valence-band top lies 0.73 eV below r²SCAN's, and its conduction-band bottom 0.28 eV above r²SCAN's, whose gap is 3.84 eV with the supercell's settings. These values leave out spin–orbit coupling, which hardly changes the ground state's gap. Unless it is said below, a deep level stays put while those edges move, so its depth changes by that edge's shift.", "The formation energies and levels are from single points in our DFT code with r²SCAN, at the same k-point, on the structures that VASP relaxed: the perfect cell's and the defect's at charges of +1 and −1, and also as the trapped electron distorts it. The elements' energies are our DFT code's too, as the chemical potentials are. The structures, the spins, the orbitals that decide which states count and the relaxation that follows a capture are VASP's. So are r²SCAN's own gap and band edges above.", "It isn't known whether the defect can turn negative.", "At a charge of +1, it has 9 O at 2.51 to 2.90 Å, where Ba had 9 O at 2.65 to 2.95 Å. At a charge of 0 the defect has the localised electron. 92% of its orbital is on one La. The La's 9 bonds to O, of 2.51 to 2.90 Å, change by between −0.06 and +0.33 Å.", "The following capture's numbers are only for information, and aren't settled, since the energy of one of its two charges isn't. At a charge of 0 the defect can capture a hole from the valence-band top, which frees 4.44 eV. The atoms then move, by 3.2 amu^½ Å in mass-weighted distance, and give 1.03 eV to phonons, so the emission peaks at 3.40 eV. Of that relaxation, 0.40 eV is the correction for the cell's size, mostly for the ions' polarisation beyond it. The motion and its forces are only those within the cell. By the forces that set off that motion, the phonons' mean energy is 43 meV, and so the Huang–Rhys factor is 24. That makes the band 0.49 eV wide at half its height in the cold, and 0.60 eV at 300 K. The two states' parabolas cross 2.8 eV up, which is the classical barrier to capture without light. Any error in HSE06's gap passes into these energies.", "Where La has a partly filled d or f shell, its levels are less sure, since r²SCAN misplaces such a shell. At a charge of −1 the extra electrons spread widely from each of the search's usual starting structures that settled in PBEsol, whose conduction band lies too low. So four distorted starting structures were relaxed again at a k-point where that band lies 0.11 eV higher. None gave a settled structure with those electrons localised in the gap. A DX centre isn't ruled out.", "At a charge of 0 the electron settles on La, whose empty 4f levels r²SCAN puts too low, so that charge's energy and levels aren't settled.", "These numbers aren't settled, and are only for information. With the Fermi level at the valence-band top, the formation energy came out at 1.12 eV at a charge of 0. A localised carrier's energy is from an orbital of the distorted cell without it, and moves with its band edge from r²SCAN to HSE06. Counted from the valence-band top, the runs put the level (+1/0) at 4.43 eV.", "O₂ is taken as no richer than at 1000 K and 1 bar, and all else is at 0 K. With the Fermi level less than 3.31 eV above the valence-band top its energy is below zero, so it would form until it had pushed the Fermi level back.", "Only the nearest neighbours are listed, so longer bonds may be left out. HSE06 often makes so wide a gap too narrow, by a few tenths of an eV or, in the widest, by over 2 eV, so levels may lie further from one edge or both than is given, and one just inside the true gap may be missed. The edges' error also passes into the formation energies of charged states, and of those with a shallow or localised carrier.", "Since r²SCAN puts La's 4f levels too low, the charge of 0 may not be stable at all."]}, "run_times": {"this_property": ["Our DFT code, r²SCAN single point, 5 runs: from 5 s (7 atoms, 72 k-points) to 77 s (63 atoms, 1 k-point, charged cell) on 4 vCPUs, summing to 3.5 min.", "Our DFT code, HSE06 single point with band energies (7 atoms, 75 k-points, bands at 6 k-points): 46 s on 16 vCPUs (AMD EPYC).", "Our DFT code, r²SCAN single point with band energies, 2 runs (7 atoms, 147 k-points): 6 s (bands at 4 k-points) and 18 s (bands at 19 k-points) on 4 vCPUs.", "Our DFT code, r²SCAN DFPT Γ-point phonons, permittivity and Born charges with their ground state (7 atoms, 72 k-points, further k-points of its own for the field's response): 35 s on 4 vCPUs (AMD EPYC).", "pydefect, finite-size charge corrections, 15 runs: 2 to 3 s each on 4 vCPUs (AMD EPYC), summing to 36 s.", "Its runs, timed or not, include those on the perfect crystal, and any on an element, but not those behind its hull of competing phases."]}}